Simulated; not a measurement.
{"formula": "Cu2SnTe3", "space_group": "Imm2", "property": "lattice thermal conductivity", "of": {"temperature_K": 600}, "method": {"name": "the phonons' Boltzmann equation with three-phonon, four-phonon and isotope scattering but none by electrons, and wave-like tunnelling between branches, on forces from r²SCAN+rVV10", "program": "The DFT code, phono3py 4.13 and FourPhonon 1.3, with our own scripts for the force constants", "known_error": "In our tests near 300 K, some in PBEsol, crystals that were too anharmonic for this method or had imaginary modes came out at 0.3 to 4 times the measured value."}, "notes": ["The crystal is taken as perfectly ordered, and any mixing of its elements on one kind of site, as in a solid solution, would usually lower the conductivity, and greatly if their masses differ widely.", "The supercells' electrons are smeared by 0.2 eV, which weakens any anomaly that comes from the Fermi surface.", "Wavevectors q are in the reciprocal axes of the conventional cell.", "The values leave out spin–orbit coupling.", "The remaining notes are on the crystal's structure and ground state.", "r²SCAN+rVV10 puts Cu's and Ag's filled d levels too high, so such a compound's gap is typically 0.6 to 1.1 eV too narrow, and can close."], "caution": "Some of these results are doubtful; see the notes after them.", "structure": {"cell": {"a": 4.338, "b": 12.914, "c": 6.046}, "sites": [["Cu", "4d", 0, 0.3299, 0], ["Sn", "2a", 0, 0, 0.0269], ["Te", "2b", 0, 0.5, 0.2203], ["Te", "4d", 0, 0.1801, 0.2777]], "relaxed_in": "r²SCAN+rVV10", "starting_structure": "a calculated one from the Materials Project"}, "values": {"conductivity_W_per_m_K": null}, "ground_state": {"method": "r²SCAN+rVV10", "program": "dft", "energy_above_hull_meV_per_atom": 18, "magnetic_order": "none"}, "notes_on_the_results": {"notes": ["The conductivity isn't settled, since in displacements as large as thermal motion's at 600 K the cubic forces are 31.6% of the harmonic ones, and we trust force constants of the lattice at rest only up to 30%. Its phonons' widths are on average 4.2% of their frequencies. The fitted force constants give no imaginary phonon.", "The solution itself came to 3.54 W/(m K), as a mean over directions. That and the figures below may be far off, and count as no values. In our tests, crystals that were too anharmonic mostly came out at 0.4 to 0.9 times their measured conductivities, but CuI at 4 times. The force constants were fitted to the forces in 244 randomly displaced supercells, without the long-range forces of Born charges, which need a gap.", "By direction, the solution came to 3.79 W/(m K) along a, 3.48 along b and 3.35 along c.", "In r²SCAN+rVV10 the crystal has no gap, or one of under 0.1 eV. Heat that electrons carry, which is most of a good metal's, is left out, and so is their scattering of phonons. In our test, InAs, InSb and black phosphorus, whose calculated gaps are under 0.1 eV, came within 13% of their measured conductivities. Cu, TiC and θ-TaN came within 15% of the lattice's part in published calculations that have that scattering, but W was 4 times as high. Al was about 2 to 3.5 times as high as published even without it. TiN, HfN, TaC and NbC, which were checked for their high values, were 4 to 9 times as high as published lattice parts.", "The heat capacity is 1.46 MJ/(m³ K). In displacements as large as classical thermal motion's, the cubic forces are 32% of the harmonic ones. The strongest bonds set that figure, which says little of a loosely held atom. Over all the modes, most of which carry little heat, the phonons' widths are on average 4.2% of their frequencies, and would be 1.6% without four-phonon scattering. Four-phonon collisions make 29% of the scattering of those that carry the heat.", "Half of the heat is carried by phonons below 31 cm⁻¹, and nine tenths below 70, in a spectrum that reaches 192. Half is carried by free paths of over 54 nm, in modes that hold 1.0% of the heat capacity. Half is carried by phonons that are faster than 1.9 km/s, and half by those that live longer than 26 ps. These medians follow whichever modes still carry the heat, so more scattering can raise them.", "By frequency, in steps of 10 cm⁻¹ from zero, the shares of the heat are 7, 19, 20, 18, 12, 9, 5, 3 and 3%, with 4% above 90. By branch, counted from the lowest at each wavevector, the first 6 carry 27, 26, 24, 4, 5 and 3%, and the other 12 together 10%.", "These are the 8 modes with the largest shares of the heat on this mesh of 2,210 wavevectors, each with its number of equivalent wavevectors, its frequency, speed and lifetime, and their joint share: branch 3 at q = (1/17, 1/5, 1/13), ×8, 30 cm⁻¹, 3.5 km/s, 52 ps, 2.4%; branch 3 at q = (0, 1/5, 1/13), ×4, 26 cm⁻¹, 3.8 km/s, 70 ps, 2.2%; branch 3 at q = (1/17, 0, 1/13), ×4, 24 cm⁻¹, 3.8 km/s, 75 ps, 2.1%; branch 3 at q = (1/17, 1/5, 0), ×4, 24 cm⁻¹, 3.5 km/s, 77 ps, 2.0%; branch 3 at q = (0, 1/5, 0), ×2, 20 cm⁻¹, 3.7 km/s, 85 ps, 1.6%; branch 3 at q = (0, 0, 1/13), ×2, 15 cm⁻¹, 3.4 km/s, 130 ps, 1.6%; branch 3 at q = (1/17, 0, 0), ×2, 17 cm⁻¹, 3.6 km/s, 100 ps, 1.5%; branch 1 at q = (1/17, 0, 0), ×2, 6 cm⁻¹, 1.4 km/s, 630 ps, 1.5%. The modes nearest Γ also stand for the longer waves that the mesh misses, so their shares, and those of the lowest frequencies, depend on the mesh. The four-phonon rates are sampled at random, so the lifetime and share of a mode that is scattered mostly that way can be far off.", "It would be 47% higher without four-phonon scattering, 1% higher with one isotope of each element, and 1% lower by relaxation times, which treat every collision as resisting the flow. Tunnelling between modes gives 3% of it, or 0.11 W/(m K), which is left out of the shares of the heat above. Tunnelling isn't calculated again for any figure in grains, with one isotope or without four-phonon scattering. Our own correction for the longest sound waves, which phono3py's mesh samples poorly, gives 10% of the conductivity. In grains of 100 nm, whose walls scatter every phonon, it is 2.17 W/(m K), or 61% as much.", "At 600 K its phonons are strongly damped. Heat then also shifts their frequencies, which is left out, and can change the value by a third or more.", "A separate calculation of its harmonic spectrum, by frozen waves, found no imaginary mode at its own wavevectors."]}, "run_times": {"this_property": ["Drawing of randomly displaced supercells: 2 s on 4 vCPUs (AMD EPYC).", "r²SCAN+rVV10 single point, 248 runs: from 8 s (18 atoms, 32 k-points) to 55 s (30 atoms, 36 k-points) on 16 vCPUs, summing to 87 min.", "phono3py and FourPhonon, phonon Boltzmann transport with three-phonon scattering and randomly sampled four-phonon processes, after a fit of force constants to given forces (6 atoms, 2,210 three-phonon q-points): 5.9 min on 16 vCPUs (AMD EPYC).", "Together these used 25 vCPU-hours."]}}